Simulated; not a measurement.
{"material": "P6₃mc MoN(10-10) on Pm-3m TbMg(110)", "family": "joints between two conductors", "design": {"substrate": "TbMg", "film": "MoN", "fit": 1}, "method": "One abrupt interface between two stoichiometric slabs in vacuum, at 0 K, with the film strained to the substrate. Indices are on the axes of each space group's standard setting. Each crystal was relaxed beforehand in r²SCAN+rVV10 in VASP. The learned potential PET-MAD ranked its faces and endings, and with D3 chose the arrangement, and but for magnetic metals and some other magnets set the film's thinning and inner displacements and each slab's far face, which DFT holds as they are. r²SCAN+rVV10 in our DFT code (PAW, 480 eV, dipole correction) relaxed up to 6 Å on each side of the interface, and the same atoms of each slab alone, for up to three pairs of endings. The values are those of the pair with the highest work of separation less the cost of its two cuts, which is the potential's less what the bare slabs gain in DFT.", "check_against_measurements": {"summary": "The works were compared with published values for 30 pairs. The 6 pairs of solid elements, whose values rest on estimated surface energies, were 0.27 J/m² off (root mean square), but the 24 of a metal on a carbide, nitride or boride, mostly measured as liquid drops and then raised by 28% (the median by which the solid metals' calculated surface energies exceed their liquids' measured surface tensions), were 1.3 J/m² too high on average, and their differences hardly beat predicting none (1.15 against 1.26 J/m²). The work functions of 41 faces, nearly all of elements, were 0.31 eV off, and 0.11 eV too low on average. Works between other compounds, and the distance, are unchecked. About a fifth of the library was added after this comparison: most of its magnets, ordered alloys and semimetals, every crystal of over 24 atoms, and those with Pr, Nd or a noble gas.", "properties": {"work of separation": {"bar": "missed, with an error in a change of 1.18 J/m², against a bar of 0.45 and 1.44 for predicting no change", "least_change_taken_as_resolved": "1.45 J/m²"}, "contact potential": {"bar": "missed, with an error in a change of 0.41 eV, against a bar of 0.30 and 0.82 for predicting no change", "least_change_taken_as_resolved": "0.45 eV"}}}, "known_limit": "Where our DFT code holds a lanthanide's 4f shell in the core, it uses pslibrary's PAW files with an added f projector. That projector was set by agreement with VASP, so a repeat in VASP isn't wholly independent.", "warnings": ["The 4f electrons of Tb are held in the core, as for a trivalent atom, by pslibrary's PAW files with an added f projector that was set by agreement with VASP.", "Nothing tests how far the two crystals would react in time, or whether this interface could be grown. Other faces, endings or oxygen contents can give very different values."], "caution": "Some of these results are doubtful; see the notes after them.", "substrate": {"formula": "TbMg", "space_group": "Pm-3m", "lattice_lengths_A": [3.788, 3.788, 3.788], "face": "(110)", "cells_in_the_ending": 1, "outer_planes_before_relaxing": "TbMg, TbMg at 2.7 Å", "on_the_relaxed_bare_face": "each element's outermost atom lies at a depth of 0.0 Å for Mg and 0.3 Å for Tb", "bare_work_function_eV": 3.71}, "film": {"formula": "MoN", "space_group": "P6_3mc", "lattice_lengths_A": [5.733, 5.733, 5.637], "face": "(10-10)", "cells_in_the_ending": 1, "outer_planes_before_relaxing": "N₂, Mo₄ at 0.8 Å, N₂ at 1.7 Å, N₂ at 2.5 Å", "on_the_relaxed_bare_face": "each element's outermost atom lies at a depth of 0.0 Å for N and 0.7 Å for Mo", "note": "The lattice lengths are the unstrained crystal's, and the bare levels the strained film's.", "bare_work_function_eV": 4.86}, "fit": "2 cells of MoN(10-10) on 3 of TbMg(110), with [0001] along [1-10], in 60.9 Å² and 126 atoms; the film is strained by −0.9% and −5.0% in the plane and +3.9% along its normal", "values": {"work_of_separation_J_per_m2": 3.47, "shortest_distance_across_A": 2.16, "contact_potential_eV": 1.15}, "standard_errors": {}, "definitions": {"work_of_separation_J_per_m2": "The energy to part the interface into two relaxed slabs, with the film still strained.", "shortest_distance_across_A": "The shortest distance between an atom of the substrate and one of the film.", "contact_potential_eV": "The film's work function less the substrate's, on the bare faces that join."}, "search": ["the learned potential PET-MAD, with D3's dispersion, relaxed 32 placings of 2 pairs of endings, and has a work of separation of 3.42 J/m² for this one", "TbMg ends, before relaxing and in one cell of its face, in TbMg, TbMg at 2.7 Å", "MoN ends, before relaxing and in one cell of its face, in N₂, Mo₄ at 0.8 Å, N₂ at 1.7 Å, N₂ at 2.5 Å", "the potential has no spin, and was given Y in place of Tb"], "other_endings": ["in the same DFT with MoN ending in another arrangement of the same planes, which ranks 0.01 J/m² behind: contact potential +1.16 eV and work of separation 3.47 J/m², with a bare work function of 4.87 eV for MoN and N–Tb nearest across (its joined cell's furthest atom, of Mg, moved 0.34 Å; less sure, for a slab that may have changed form)", "another pair of endings ties with the first, in this ranking or in the potential's alone, so its values could have come first"], "bonding": "shortest distance across 2.16 Å (N–Tb, the film's atom first); contacts within 1.17 times their covalent radii and 0.7 Å of both atoms' shortest: N–Tb 8.2 per nm² at 2.16–2.48 Å, Mo–Tb 3.3 per nm² at 2.88–2.90 Å, Mo–Mg 14.8 per nm² at 2.90–3.39 Å", "structure": {"cell_A": [[0.0, 5.358, 0.0], [-11.365, 0.0, 0.0], [0.0, 0.0, 40.32]], "symbols": "Tb Mg Tb Mg Tb Mg Tb Mg Tb Mg Tb Mg Tb Mg Tb Mg Tb Mg Tb Mg Tb Mg Tb Mg Tb Mg Tb Mg Tb Mg N N Mo Mo Mo Mo N N N N Mo Mo Mo Mo N N N N Mo Mo Mo Mo N N N N Mo Mo Mo Mo N N N N Mo Mo Mo Mo N N N N Mo Mo Mo Mo N N N N Mo Mo Mo Mo N N N N Mo Mo Mo Mo N N N N Mo Mo Mo Mo N N N N Mo Mo Mo Mo N N N N Mo Mo Mo Mo N N N N Mo Mo Mo Mo N N", "substrate_atoms": 30, "positions_from_the_learned_potential_A": [[-7.58, 5.35, 6.8], [-5.68, 2.67, 6.64], [-7.58, 2.68, 9.31], [-5.68, 5.36, 9.4], [-7.58, 0.0, 12.03], [-5.68, 2.68, 12.03], [-7.56, 2.66, 14.72], [-5.69, 5.33, 14.57], [-7.49, 5.27, 17.32], [-5.73, 2.61, 17.69], [-3.79, 5.35, 6.8], [-1.9, 2.67, 6.64], [-3.79, 2.68, 9.31], [-1.89, 5.36, 9.4], [-3.79, 0.0, 12.03], [-1.89, 2.68, 12.03], [-3.83, 2.65, 14.71], [-1.91, 5.32, 14.69], [-3.92, 5.27, 17.35], [-2.18, 2.61, 17.6], [-0.0, 5.35, 6.8], [-9.47, 2.67, 6.64], [-0.0, 2.68, 9.31], [-9.47, 5.36, 9.4], [0.0, 0.0, 12.03], [-9.47, 2.68, 12.03], [-11.35, 2.66, 14.78], [-9.44, 5.32, 14.61], [-11.26, 5.35, 17.33], [-9.14, 2.66, 17.74], [-4.39, 2.59, 33.68], [-1.55, 2.37, 33.66], [-5.68, 1.16, 33.06], [-3.11, 1.17, 33.0], [-2.87, 3.78, 32.83], [-5.91, 3.79, 32.84], [-4.39, 5.13, 32.07], [-1.55, 5.23, 32.07], [-2.99, 2.32, 31.27], [-5.8, 2.23, 31.28], [-1.5, 3.72, 30.56], [-4.46, 3.72, 30.54], [-4.35, 1.02, 30.23], [-1.6, 1.03, 30.24], [-2.97, 4.91, 29.51], [-5.83, 4.97, 29.5], [-1.55, 2.52, 28.74], [-4.4, 2.5, 28.69], [-2.94, 1.07, 27.99], [-5.86, 1.08, 27.99], [-5.87, 3.77, 27.66], [-2.94, 3.75, 27.66], [-1.55, 5.21, 26.9], [-4.4, 5.18, 26.96], [-0.14, 2.3, 26.14], [-2.95, 2.23, 26.14], [-4.33, 3.7, 25.42], [-1.6, 3.71, 25.39], [-1.49, 1.02, 25.07], [-4.44, 1.03, 25.1], [-0.12, 4.91, 24.37], [-2.97, 4.99, 24.36], [-4.39, 2.55, 23.58], [-1.55, 2.48, 23.57], [-5.76, 1.07, 22.83], [-3.04, 1.09, 22.83], [-2.92, 3.76, 22.54], [-5.86, 3.74, 22.5], [-4.4, 5.15, 21.79], [-1.57, 5.24, 21.82], [-3.0, 2.35, 21.02], [-5.82, 2.21, 21.01], [-1.44, 3.67, 20.29], [-4.51, 3.69, 20.22], [-4.27, 1.03, 20.0], [-1.74, 1.02, 19.97], [-2.95, 4.76, 19.28], [-5.79, 4.88, 18.97], [-10.07, 2.59, 33.68], [-7.24, 2.37, 33.66], [-11.36, 1.16, 33.06], [-8.79, 1.17, 33.0], [-8.56, 3.78, 32.83], [-0.23, 3.79, 32.84], [-10.08, 5.13, 32.07], [-7.24, 5.23, 32.07], [-8.68, 2.32, 31.27], [-0.12, 2.23, 31.28], [-7.19, 3.72, 30.56], [-10.14, 3.72, 30.54], [-10.03, 1.02, 30.23], [-7.29, 1.03, 30.24], [-8.65, 4.91, 29.51], [-0.14, 4.97, 29.5], [-7.24, 2.52, 28.74], [-10.09, 2.5, 28.69], [-8.62, 1.07, 27.99], [-0.18, 1.08, 27.99], [-0.18, 3.77, 27.66], [-8.62, 3.75, 27.66], [-7.24, 5.21, 26.9], [-10.09, 5.18, 26.96], [-5.83, 2.3, 26.14], [-8.64, 2.23, 26.14], [-10.02, 3.7, 25.42], [-7.28, 3.71, 25.39], [-7.18, 1.02, 25.07], [-10.12, 1.03, 25.1], [-5.81, 4.91, 24.36], [-8.65, 4.99, 24.36], [-10.06, 2.55, 23.58], [-7.23, 2.49, 23.57], [-0.07, 1.06, 22.84], [-8.7, 1.09, 22.83], [-8.58, 3.77, 22.53], [-0.17, 3.74, 22.54], [-10.04, 5.15, 21.82], [-7.22, 5.22, 21.78], [-8.63, 2.35, 21.02], [-0.12, 2.2, 21.01], [-7.14, 3.68, 20.18], [-10.18, 3.68, 20.29], [-9.88, 1.01, 20.01], [-7.36, 1.04, 19.96], [-8.71, 4.76, 19.15], [-0.14, 5.1, 19.44]], "relaxed_positions_A": [[-7.58, 5.35, 6.8], [-5.68, 2.67, 6.64], [-7.58, 2.68, 9.31], [-5.68, 5.36, 9.4], [-7.58, 0.0, 12.03], [-5.68, 2.68, 12.03], [-7.57, 2.68, 14.72], [-5.69, 5.35, 14.62], [-7.5, 5.26, 17.34], [-5.73, 2.6, 17.66], [-3.79, 5.35, 6.8], [-1.9, 2.67, 6.64], [-3.79, 2.68, 9.31], [-1.89, 5.36, 9.4], [-3.79, 0.0, 12.03], [-1.89, 2.68, 12.03], [-3.82, 2.67, 14.72], [-1.93, 5.35, 14.7], [-3.92, 5.25, 17.38], [-2.05, 2.56, 17.55], [-0.0, 5.35, 6.8], [-9.47, 2.67, 6.64], [-0.0, 2.68, 9.31], [-9.47, 5.36, 9.4], [0.0, 0.0, 12.03], [-9.47, 2.68, 12.03], [-11.35, 2.67, 14.77], [-9.43, 5.36, 14.64], [-11.29, 5.34, 17.32], [-9.24, 2.62, 17.64], [-4.4, 2.6, 33.7], [-1.57, 2.38, 33.68], [-5.69, 1.17, 33.08], [-3.12, 1.18, 33.02], [-2.89, 3.79, 32.85], [-5.92, 3.8, 32.86], [-4.41, 5.13, 32.09], [-1.57, 5.24, 32.09], [-3.01, 2.33, 31.29], [-5.81, 2.24, 31.3], [-1.52, 3.73, 30.59], [-4.47, 3.73, 30.56], [-4.36, 1.03, 30.25], [-1.62, 1.04, 30.26], [-2.98, 4.92, 29.53], [-5.84, 4.98, 29.52], [-1.57, 2.53, 28.76], [-4.42, 2.51, 28.71], [-2.95, 1.08, 28.01], [-5.87, 1.09, 28.02], [-5.88, 3.77, 27.68], [-2.95, 3.76, 27.69], [-1.57, 5.22, 26.92], [-4.42, 5.19, 26.98], [-0.16, 2.31, 26.16], [-2.97, 2.24, 26.16], [-4.34, 3.71, 25.45], [-1.61, 3.72, 25.41], [-1.51, 1.03, 25.09], [-4.45, 1.04, 25.12], [-0.14, 4.93, 24.4], [-2.99, 4.99, 24.39], [-4.39, 2.54, 23.59], [-1.55, 2.48, 23.58], [-5.76, 1.07, 22.87], [-3.04, 1.08, 22.87], [-2.91, 3.76, 22.55], [-5.88, 3.75, 22.52], [-4.39, 5.15, 21.84], [-1.55, 5.22, 21.88], [-2.99, 2.37, 21.03], [-5.81, 2.23, 21.03], [-1.47, 3.71, 20.31], [-4.49, 3.71, 20.27], [-4.25, 1.04, 20.02], [-1.75, 1.03, 20.0], [-2.94, 4.81, 19.3], [-5.78, 4.87, 18.98], [-10.09, 2.6, 33.7], [-7.25, 2.38, 33.68], [-11.37, 1.17, 33.08], [-8.8, 1.18, 33.02], [-8.57, 3.79, 32.85], [-0.24, 3.8, 32.86], [-10.09, 5.13, 32.09], [-7.25, 5.24, 32.09], [-8.69, 2.33, 31.29], [-0.13, 2.24, 31.3], [-7.2, 3.73, 30.59], [-10.15, 3.73, 30.56], [-10.05, 1.03, 30.25], [-7.3, 1.04, 30.26], [-8.66, 4.92, 29.53], [-0.16, 4.98, 29.52], [-7.25, 2.53, 28.76], [-10.1, 2.51, 28.71], [-8.63, 1.08, 28.01], [-0.19, 1.09, 28.02], [-0.2, 3.77, 27.68], [-8.64, 3.76, 27.69], [-7.25, 5.22, 26.92], [-10.1, 5.19, 26.98], [-5.84, 2.31, 26.16], [-8.65, 2.24, 26.16], [-10.03, 3.71, 25.45], [-7.3, 3.72, 25.41], [-7.19, 1.03, 25.09], [-10.13, 1.04, 25.12], [-5.82, 4.92, 24.39], [-8.66, 4.99, 24.38], [-10.07, 2.54, 23.59], [-7.23, 2.49, 23.59], [-0.06, 1.07, 22.86], [-8.72, 1.08, 22.87], [-8.58, 3.76, 22.54], [-0.18, 3.74, 22.54], [-10.06, 5.14, 21.88], [-7.24, 5.23, 21.82], [-8.62, 2.36, 21.03], [-0.11, 2.24, 21.0], [-7.14, 3.71, 20.23], [-10.15, 3.72, 20.32], [-9.85, 1.02, 20.02], [-7.37, 1.04, 19.98], [-8.7, 4.79, 19.18], [-0.13, 5.12, 19.46]], "largest_force_eV_per_A": 0.014}, "notes_on_the_results": {"warnings": ["In the joined cell, through much of the slab of MoN, some distances between neighbours have changed by about 0.3 Å beyond any strain, so it may no longer have the structure that is named."]}, "run_times": ["structure search with the learned potential PET-MAD and D3 (126 atoms): 364 s on 16 vCPUs (AMD EPYC).", "r²SCAN+rVV10 relaxation of a slab in our DFT code, 5 runs (30 to 126 atoms): 36 to 656 s each on 16 vCPUs (AMD EPYC, Intel Xeon).", "r²SCAN+rVV10 single point of a slab in our DFT code, 5 runs (30 to 126 atoms): 48 to 346 s each on 16 vCPUs (AMD EPYC)."]}